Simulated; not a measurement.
{"property": "migration barrier of a dopant or an impurity", "host": "C", "host_structure": "diamond-cubic", "guest": "H", "defect": "interstitial H", "charge": 1, "unpaired_electrons": 0, "choice_of_charge": "A rough first look in r²SCAN tried the charges +1 and −1. This one was taken as the lowest of those over part of the gap. It needn't be the stable one at a given Fermi level.", "definition": "The highest point of the lowest path that was found on which the guest can travel without end in at least one direction, counted from the defect's lowest form (a form is a relaxed local minimum), at a fixed charge and spin. As for diffusion in equilibrium, the path needn't pass through that form, though a guest that starts there has to get out of it first. The guest may take a host atom's site while that atom stays beside it (within 3.3 Å for the lowest form, unless the path has a lower one, and about 4.7 Å on the way, or 0.3 Å more in the larger cell). It leaves out the energy to form the defect, and any trapping at others.", "method": "Plane-wave PAW DFT in our DFT code, on the host's r²SCAN lattice, with the supercell fixed and all atoms free. Forms were relaxed from many starts and joined by climbing-image elastic bands, in r²SCAN at 420 eV, in 128 sites with one mean-value k-point. The search then went on from its low forms and hops in 432 sites with the Γ point. In all it took 57 relaxations and 44 bands in r²SCAN. r²SCAN's barrier is from single points on the deciding structures, at 520 eV with one mean-value k-point. HSE06's adds to each of those the change from r²SCAN to HSE06 in the 128-site cell, where both relaxed the forms and the bands. HSE06 had no search of its own. The barrier has no spin polarisation. Single points at 420 eV, with the searches' k-points, then tested the lowest form and the highest saddle against r²SCAN's triplet and, if that lay under 2.5 eV above, against a start with opposite spins. Warnings about magnetism can come from those. A charged cell has a uniform background, and no correction, which would nearly cancel in a barrier. There is no zero-point, thermal, spin–orbit or added dispersion term.", "known_errors": "Against measured barriers of interstitials, r²SCAN missed 13 in covalent semiconductors, mostly silicon, by 0.11 eV on average (at worst 0.75 too low); 5 of H, Li and He in TiO₂, SnO₂ and In₂O₃ by 0.42 eV on average (at worst 1.15 too low); and 10 loosely measured ones, most in nitrides, by 0.43 eV on average (at worst 1.15 too low). HSE06 did about as well. None was of a halogen or in HfO₂, ZrO₂ or Al₂O₃, and a measured barrier can include trapping or be along a harder direction. The search can miss a lower form or path. A second one, with other random starts and twice the effort, moved 3 of 97 barriers by over 0.1 eV. VASP, on the same structures, came within 0.02 eV of 18 r²SCAN barriers of closed-shell defects in hosts with a gap, on average, and 0.11 at worst.", "migration_barrier_eV": {"r2SCAN": 0.21, "HSE06": 0.16}, "r2SCAN_barrier_is_for_travel": "in all three dimensions", "directions": {"about": "These are r²SCAN's as relaxed, and those by extent count from form A. Directions and planes are in the conventional cell, and stand for their equivalents, which together may span more dimensions than one path does. All but the lowest had a lighter search, and so are upper bounds.", "r2SCAN_barriers_by_extent_of_travel_eV": {"in all three dimensions": 0.2}}, "path": {"about": "Structures and energies here are r²SCAN's as relaxed, before the final single points, and energies count from form A. A letter stands for all of a form's copies by symmetry, and a hop may be taken either way. Up to five of the lowest forms are listed, with those on the path. Other atoms than those named may lie well off their sites.", "forms": {"A": {"r2SCAN_energy_eV": 0.0, "is": "H 0.9 Å from a site of C. Nearest to the guest are 2 C at 1.13 Å and 2 C at 1.76 Å."}}, "hops": [{"hop": 1, "between": ["A", "A"], "largest_moves": "H by 0.8 Å", "r2SCAN_energies_along_it_eV": [0.0, 0.04, 0.2, 0.04, 0.0], "is_the_highest": true}, {"hop": 2, "between": ["A", "A"], "largest_moves": "H by 0.9 Å", "r2SCAN_energies_along_it_eV": [0.0, 0.0, 0.0, 0.0, 0.0]}], "a_sequence_of_hops_that_repeats": [1, 2], "at_the_highest_saddle": "Nearest to the guest are 1 C at 1.14 Å, 2 C at 1.35 Å and 4 C at 1.96 Å."}, "r2SCAN_as_relaxed_by_sites_in_the_supercell_eV": {"128": 0.17, "432": 0.2, "128, for the larger cell's form and saddle": 0.09}, "structures": {"about": "The cells are the host's r²SCAN ones. The atoms are those within 4.5 Å of the guest, in Å from it, as r²SCAN relaxed them. The saddle needn't lie beside the lowest form.", "space_group": "Fd-3m (227)", "conventional_cell_ang": [[3.56, 0.0, 0.0], [0.0, 3.56, 0.0], [0.0, 0.0, 3.56]], "supercell_ang": [[0.0, 10.68, 10.68], [10.68, 0.0, 10.68], [10.68, 10.68, 0.0]], "lowest_form": ["H 0.00 0.00 0.00", "C -0.92 0.27 -0.59", "C 0.27 -0.92 0.59", "C 1.07 0.11 1.39", "C 0.11 1.07 -1.39", "C -1.69 1.05 0.43", "C 1.05 -1.69 -0.43", "C 1.01 1.91 -0.45", "C 1.91 1.01 0.45", "C -0.76 -1.68 1.36", "C -1.67 -0.76 -1.36", "C -0.76 1.91 1.33", "C 1.91 -0.76 -1.33", "C 0.13 1.01 2.23", "C 1.01 0.13 -2.23", "C 0.13 2.80 0.44", "C 2.80 0.12 -0.44", "C -1.65 -0.76 2.23", "C -0.76 -1.65 -2.23", "C -2.55 0.13 1.33", "C 0.13 -2.55 -1.33", "C -2.54 -1.65 -0.44", "C -1.65 -2.55 0.44", "C 1.95 -0.78 2.26", "C -0.78 1.95 -2.26", "C -0.76 0.13 3.12", "C 0.13 -0.76 -3.12", "C -2.57 1.94 -0.46", "C 1.94 -2.57 0.46", "C 0.14 -2.57 2.25", "C -2.56 0.14 -2.25", "C -1.66 2.82 -1.35", "C 2.82 -1.66 1.35", "C -3.44 -0.76 0.44", "C -0.76 -3.44 -0.44", "C 2.80 1.91 1.34", "C 1.91 2.80 -1.34", "C 1.03 -1.66 3.13", "C -1.66 1.03 -3.13", "C 1.02 1.91 3.12", "C 1.91 1.02 -3.12", "C -0.77 3.70 -0.45", "C 3.70 -0.77 0.45", "C -3.45 1.03 -1.34", "C 1.03 -3.45 1.34", "C -1.65 2.80 2.22", "C 2.80 -1.65 -2.22", "C 1.91 2.80 2.22", "C 2.80 1.91 -2.23", "C 1.02 3.69 1.33", "C 3.69 1.02 -1.34", "C 0.13 -0.77 4.01", "C -0.76 0.13 -4.01", "C 2.82 0.12 3.13", "C -3.43 1.02 2.22", "C 0.13 2.82 -3.13", "C 1.02 -3.43 -2.22", "C -2.54 -1.65 3.11", "C -1.65 -2.54 -3.11", "C -4.33 0.13 -0.45", "C 0.13 -4.33 0.45", "C 3.69 1.02 2.23", "C 1.02 3.69 -2.23", "C -2.54 1.91 3.11", "C 1.91 -2.54 -3.11", "C -1.65 1.02 4.01", "C 1.02 -1.65 -4.01", "C -3.44 2.81 0.44", "C 2.81 -3.45 -0.44", "C -2.54 -3.43 1.34", "C -3.43 -2.54 -1.34"], "highest_saddle": ["H 0.00 0.00 0.00", "C 0.00 0.00 -1.14", "C -0.95 -0.96 -0.10", "C 0.96 0.95 -0.10", "C -1.80 -0.01 0.77", "C 0.01 1.80 0.77", "C 0.00 -1.81 0.77", "C 1.81 0.00 0.77", "C -0.89 0.89 1.65", "C 0.89 -0.89 1.65", "C -0.90 0.90 -1.93", "C 0.91 -0.91 -1.93", "C 0.00 0.00 2.54", "C -1.78 1.78 -1.02", "C 1.78 -1.78 -1.02", "C -1.80 -1.80 -1.04", "C 1.80 1.80 -1.04", "C -2.68 0.89 -0.14", "C -0.89 2.68 -0.14", "C 0.89 -2.68 -0.14", "C 2.68 -0.89 -0.14", "C -2.68 -0.90 1.65", "C 0.90 2.68 1.65", "C -0.89 -2.68 1.65", "C 2.68 0.89 1.65", "C -1.79 0.00 -2.82", "C 0.00 1.79 -2.82", "C 0.00 -1.79 -2.82", "C 1.79 0.00 -2.82", "C -2.68 -0.89 -1.92", "C 0.89 2.68 -1.92", "C -0.89 -2.68 -1.92", "C 2.68 0.89 -1.92", "C -1.78 1.78 2.54", "C 1.78 -1.78 2.54", "C -1.78 -1.79 2.54", "C 1.79 1.78 2.54", "C -0.89 -0.89 3.43", "C 0.89 0.89 3.43", "C -3.56 0.00 -1.03", "C 0.00 3.56 -1.03", "C 0.00 -3.57 -1.03", "C 3.57 0.00 -1.03", "C -2.68 -2.68 -0.13", "C 2.68 2.68 -0.13", "C -0.89 -0.89 -3.70", "C 0.89 0.89 -3.70", "C -1.78 3.56 0.76", "C -3.56 1.78 0.76", "C 3.57 -1.78 0.76", "C 1.78 -3.57 0.76", "C -3.56 -1.79 0.76", "C 1.79 3.56 0.76", "C -1.78 -3.57 0.76", "C 3.57 1.78 0.76", "C -2.67 2.67 1.64", "C 2.67 -2.67 1.64", "C -2.67 2.67 -1.92", "C 2.67 -2.67 -1.92", "C -3.56 0.00 2.54", "C 0.00 3.56 2.54", "C 0.00 -3.57 2.54", "C 3.57 0.00 2.54", "C -2.67 0.89 3.43", "C -0.89 2.67 3.43", "C 0.89 -2.67 3.43", "C 2.67 -0.89 3.43"]}, "warnings_in_any_run_including_those_set_aside": {"cutoff_below_recommended": "The cutoff of 420 eV is below the recommended 500 eV.", "neb_end_point": "The last end point has a residual force of 0.392 eV/Å, so the barrier from this end point is underestimated.", "lost_moment": "An atom or the cell lost its initial magnetic moment."}, "run_times": ["a first look at one charge, with several r²SCAN relaxations side by side, in our DFT code (129 atoms): 80 s on 16 vCPUs (AMD EPYC).", "a stretch of the search, which is many r²SCAN relaxations and elastic bands, in our DFT code, 2 runs (129 to 433 atoms): 971 to 2,201 s each on 16 vCPUs (AMD EPYC).", "r²SCAN single point, in our DFT code, 2 runs (129 atoms): 17 to 19 s each on 16 vCPUs (AMD EPYC).", "r²SCAN single point, at the higher cutoff and on the finer mesh, in our DFT code, 2 runs (433 atoms): 56 to 68 s each on 16 vCPUs (AMD EPYC).", "relaxations in r²SCAN and then in HSE06, in our DFT code (129 atoms): 63 s on 16 vCPUs (AMD EPYC).", "elastic bands in r²SCAN and then in HSE06, with their ends' relaxations, in our DFT code (129 atoms): 185 s on 16 vCPUs (AMD EPYC).", "HSE06 single point, in our DFT code (129 atoms): 24 s on 16 vCPUs (AMD EPYC).", "r²SCAN single points that test a closed shell against spin-polarised states, in our DFT code, 3 runs (129 to 433 atoms): 36 to 209 s each on 16 vCPUs (AMD EPYC)."]}